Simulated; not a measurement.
{"formula": "YGaSe2", "space_group": "R-3m", "property": "effective masses", "method": {"name": "r²SCAN+rVV10 without spin–orbit coupling or phonons, as the bare bands' conductivity masses, averaged over each edge's carriers at 300 K", "program": "The DFT code and BoltzTraP2 26.3.1", "known_error": "In our tests against HSE06 with spin–orbit coupling, r²SCAN's mean masses were 8% off for the electrons of 12 semiconductors and 13% off for the holes of nine, which were mostly too light."}, "notes": ["A carrier's mass is the harmonic mean over directions.", "The distance to the next band is the least at one k-point, among the states within 0.1 eV of the edge.", "Coordinates of k are in the reciprocal axes of the conventional cell."], "caution": "The crystal's structure or ground state is in some doubt; see the notes after the results.", "values": {"electron_mass_mₑ": 0.56, "electron_masses_by_direction_mₑ": {"in the ab plane": 0.43, "along c": 1.5}, "electron_density_of_states_mass_mₑ": 1.7, "effective_density_of_conduction_states_at_300_K_per_cm3": 5.5e+19, "conduction_bottom_at": "zone-boundary point k = (0, 0.5, 1)", "distance_to_the_next_conduction_band_eV": 0.79, "hole_mass_mₑ": 0.22, "hole_masses_by_direction_mₑ": {"in the ab plane": 0.25, "along c": 0.17}, "hole_density_of_states_mass_mₑ": 0.21, "effective_density_of_valence_states_at_300_K_per_cm3": 2.4e+18, "valence_top_at": "zone-boundary point k = (0, 0, 1.5)", "distance_to_the_next_valence_band_eV": 1.79}, "structure": {"cell": {"a": 4.09, "c": 21.554}, "sites": [["Y", "3a", 0, 0, 0], ["Ga", "3b", 0, 0, 0.5], ["Se", "6c", 0, 0, 0.2579]], "relaxed_in": "r²SCAN+rVV10", "starting_structure": "a calculated one from the Alexandria database"}, "ground_state": {"method": "r²SCAN+rVV10", "program": "dft", "energy_above_hull_meV_per_atom": 130, "magnetic_order": "none"}, "notes_on_the_results": {"notes": ["The remaining notes are on the crystal's structure and ground state.", "At its size, the gap in r²SCAN+rVV10 is typically 20 to 40% too narrow, by our tests, and can be under half the real one."]}, "run_times": {"this_property": ["r²SCAN+rVV10 single point with band energies, 6 runs (4 atoms, 256 k-points): from 7 s (bands at 58 k-points) to 12 s (bands at 320 k-points) on 4 vCPUs (AMD EPYC), summing to 62 s.", "BoltzTraP2, band interpolation and Boltzmann transport (4 atoms, 2 bands, 700 irreducible k-points): 31 s on 4 vCPUs (Intel Xeon).", "Together these used 6.2 vCPU-minutes."]}}